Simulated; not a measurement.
{"formula": "C16H12N2O5Pb", "space_group": "C2/c", "property": "relaxed structure and formation energy", "method": {"name": "r²SCAN+rVV10", "program": "dft", "known_error": "On molecular and organic crystals with hydrogen in our tests, none with a Hubbard U, it put 14 formation energies 0.1 eV per atom below their measured enthalpies, and made volumes 5% too small, on average. Its competing phases and elements may have used any of our builds. Put on one zero, their energies agreed within 0.13 meV per atom in nine of ten, but about one magnetic run in fifty ended in another state."}, "notes": ["The values with spin–orbit coupling rest on a further run, with no atom moved. All the others leave it out.", "The hull is built from a list of measured and predicted phases of these elements, in the same method. Most of those were relaxed by a learned potential and then loosely by DFT, which in a few left the potential's cell as it was.", "Without spin–orbit coupling, which lowers free atoms of Tl, Pb, Bi and Po, the cohesive energy is too high.", "The formation energy leaves out zero-point energy, which matters with so much hydrogen.", "An organic compound can lie far above the hull and still keep, since its bonds change only over high barriers.", "The groups are judged by their atoms' distances, and leave out bonds to metals.", "A label such as H1 counts that element's sites, in the structure's order.", "The formation energy is relative to N₂ molecules, H₂ molecules, fcc Pb, graphite and O₂ molecules.", "Our list of phases has no other structure of this formula, so none was compared.", "The gap in r²SCAN+rVV10 is typically 20 to 30% too narrow, by our tests."], "structure": {"cell": {"a": 10.098, "b": 19.584, "c": 8.707, "beta": 118.17}, "sites": [["N", "8f", 0.0544, 0.1447, 0.4273], ["H", "8f", 0.0569, 0.378, 0.4133], ["H", "8f", 0.0742, 0.4764, 0.9114], ["H", "8f", 0.1307, 0.0945, 0.659], ["H", "8f", 0.1433, 0.3147, 0.6839], ["H", "8f", 0.1715, 0.3996, 0.9959], ["H", "8f", 0.1905, 0.2014, 0.8378], ["Pb", "4e", 0, 0.0347, 0.25], ["C", "8f", 0.0292, 0.2051, 0.3429], ["C", "8f", 0.0296, 0.3311, 0.3382], ["C", "8f", 0.0595, 0.2683, 0.4321], ["C", "8f", 0.1162, 0.4303, 0.8769], ["C", "8f", 0.1104, 0.1446, 0.5987], ["C", "8f", 0.1195, 0.2666, 0.6145], ["C", "8f", 0.1446, 0.2046, 0.6976], ["C", "8f", 0.2353, 0.4504, 0.8241], ["O", "4e", 0, 0.6094, 0.25], ["O", "8f", 0.1599, 0.0118, 0.0705], ["O", "8f", 0.2268, 0.4276, 0.6854]], "relaxed_in": "r²SCAN+rVV10", "before_relaxation": {"source": "a measured one from the Crystallography Open Database", "space_group": "C2/c", "cell": {"a": 10.253, "b": 20.192, "c": 8.337, "beta": 117.41}, "sites": [["N", "8f", 0.0576, 0.1475, 0.4334], ["H", "8f", 0.057, 0.362, 0.394], ["H", "8f", 0.078, 0.478, 0.881], ["H", "8f", 0.133, 0.101, 0.671], ["H", "8f", 0.14, 0.302, 0.694], ["H", "8f", 0.147, 0.413, 0.985], ["H", "8f", 0.198, 0.205, 0.839], ["Pb", "4e", 0, 0.041, 0.25], ["C", "8f", 0.0303, 0.2065, 0.3447], ["C", "8f", 0.0304, 0.3285, 0.3399], ["C", "8f", 0.0625, 0.2676, 0.44], ["C", "8f", 0.1149, 0.4363, 0.8786], ["C", "8f", 0.1189, 0.1473, 0.6147], ["C", "8f", 0.1246, 0.2656, 0.6311], ["C", "8f", 0.1528, 0.2061, 0.7167], ["C", "8f", 0.2384, 0.4495, 0.8308], ["O", "4e", 0, 0.6005, 0.25], ["O", "8f", 0.1597, 0.0138, 0.0686], ["O", "8f", 0.2344, 0.4252, 0.6952]]}}, "values": {"formation_energy_eV_per_atom": -0.297, "energy_above_hull_meV_per_atom": 200, "cohesive_energy_eV_per_atom": 5.25, "band_gap_eV": 2.19, "gap_is_direct": false, "least_direct_gap_eV": 2.25, "density_g_per_cm3": 2.27, "volume_Å3_per_atom": 10.54, "magnetic_order": "none", "formation_energy_with_spin_orbit_eV_per_atom": -0.288, "band_gap_with_spin_orbit_eV": 2.16, "least_direct_gap_with_spin_orbit_eV": 2.22, "covalent_groups_of_non_metals_per_formula_unit": {"C12H8N2": 1, "C4H4O5": 1}, "dimensions_of_bonding": 2, "is_polar": false, "nearest_neighbours_Å": {"H–C": 1.08, "C–O": 1.25, "N–C": 1.32, "C–C": 1.36, "N–Pb": 2.55}, "neighbours": {"N": "2 C at 1.32 and 1.35 Å (119° apart) and 1 Pb at 2.55 Å", "H1, H2, H3, H4, H5 and H6": "1 C at 1.08 to 1.10 Å", "Pb": "2 N at 2.55 Å and 6 O (2 at 2.64, 2 at 2.65 and 2 at 2.76 Å)", "C1": "1 N at 1.35 Å and 2 C at 1.42 and 1.44 Å", "C2, C6 and C7": "1 H at 1.08 to 1.09 Å and 2 C at 1.36 to 1.43 Å (C–C–C 119 to 121°)", "C3": "3 C (1 at 1.41, 1 at 1.42 and 1 at 1.43 Å)", "C4": "2 H at 1.10 Å (106° apart), 1 O at 1.41 Å and 1 C at 1.53 Å (O–C–C 113°)", "C5": "1 H at 1.09 Å, 1 N at 1.32 Å and 1 C at 1.40 Å (N–C–C 123°)", "C8": "2 O at 1.25 and 1.26 Å (124° apart) and 1 C at 1.53 Å", "O1": "2 C at 1.41 Å (113° apart)", "O2": "1 C at 1.26 Å and 2 Pb at 2.64 and 2.76 Å", "O3": "1 C at 1.25 Å and 1 Pb at 2.65 Å (C–O–Pb 96°)"}, "shortest_distances_of_other_pairs_Å": {"Pb–C": 3.05}, "lowest_mixture_of_other_formulas": [{"formula": "C", "share_of_atoms": 0.421}, {"formula": "NH3·H2O", "space_group": "Pbca", "share_of_atoms": 0.389, "formation_energy_eV_per_atom": -0.675}, {"formula": "Pb3(CO3)2(OH)2", "space_group": "C2", "share_of_atoms": 0.139, "formation_energy_eV_per_atom": -1.428, "structure_is_from": "our own calculations"}, {"formula": "H2O", "space_group": "R-3", "share_of_atoms": 0.028, "formation_energy_eV_per_atom": -1.067, "structure_is_from": "the Materials Project"}, {"formula": "CH4", "space_group": "I-43m", "share_of_atoms": 0.023, "formation_energy_eV_per_atom": -0.258, "structure_is_from": "the Materials Project"}], "energy_above_that_mixture_meV_per_atom": 200}, "measured": ["Measured at 180 K: a = 10.253 Å, b = 20.192 Å, c = 8.337 Å and β = 117.41° (Gabriel et al., Crystal Growth & Design, 2013; COD 4507846). The relaxed volume is 0.9% smaller. In the measured cell, the relaxed fractional coordinates put every atom but H within 0.18 Å of its measured place, and every H within 0.37 Å. A measured place of H is often rough, above all where it was found with X-rays, which hardly see H and put it too near the atom that it is bonded to."], "notes_on_the_results": {"notes": ["DFT reaches this structure both by itself and after a learned potential has taken the relaxation's first steps. No distortion of lower symmetry was looked for, except any that an order of spins or orbitals brings, so the crystal may be unstable against one.", "Through its 2 N and 6 O, Pb shares edges with 2 Pb. That count leaves out C.", "The strongest bonds, judged by their lengths, form layers, and the shortest contact between those is H–O at 2.33 Å. Between atoms other than H it is C–O at 3.18 Å.", "No moments survive from a start with parallel spins.", "The band gap is indirect, from the zone-boundary point k = (0.5, 0.5, 0) to the zone-boundary point k = (0.5, 0.5, −0.5). The least direct gap lies at a point near k = (0.42, 0.08, −0.6). Here k is in the reciprocal axes of the conventional cell."]}, "run_times": {"relaxation_and_ground_state": ["The learned potential PET-MAD, first guess at the structure, which DFT may not use (72 atoms): 49 s on 4 vCPUs (AMD EPYC).", "r²SCAN+rVV10 single point, 3 runs (72 atoms): from 10 s (12 k-points) to 20 s (16 k-points, spin-polarised) on 16 vCPUs (AMD EPYC), summing to 49 s.", "r²SCAN+rVV10 relaxation, 4 runs (72 atoms): from 19 s (12 k-points, 5 steps) to 47 s (16 k-points, 14 steps) on 16 vCPUs (AMD EPYC), summing to 2.1 min.", "r²SCAN+rVV10 single point with band energies, 3 runs (72 atoms, 16 k-points): from 16 s (bands at 17 k-points) to 33 s (bands at 46 k-points) on 16 vCPUs (AMD EPYC), summing to 79 s.", "r²SCAN+rVV10+SOC single point with band energies (72 atoms, 12 k-points, bands at 14 k-points): 36 s on 16 vCPUs (AMD EPYC).", "Together these used 80 vCPU-minutes."]}}